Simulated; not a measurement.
{"formula": "YPd6Ge4", "space_group": "P-6m2", "property": "relaxed structure and formation energy", "method": {"name": "r²SCAN", "program": "dft", "known_error": "On alloys and other crystals with few anions or none in our tests, it missed measured formation enthalpies by 0.05 eV per atom and volumes by 1.5% on average. Its competing phases and elements may have used any of our builds. Put on one zero, their energies agreed within 0.13 meV per atom in nine of ten, but about one magnetic run in fifty ended in another state."}, "notes": ["A learned potential took the relaxation's first steps, and DFT finished it. No distortion of lower symmetry was looked for, except any that an order of spins or orbitals brings, so the crystal may be unstable against one.", "The hull is built from a list of measured and predicted phases of these elements, in the same method. Most of those were relaxed by a learned potential and then loosely by DFT, which in a few left the potential's cell as it was.", "In our tests the cohesive energies of 22 transition metals missed by 0.4 eV per atom on average, and a compound carries its elements' errors in proportion.", "The states at the Fermi level are averaged over about 0.1 eV.", "A label such as Pd1 counts that element's sites, in the structure's order.", "The formation energy is relative to hcp Y (ferromagnetic in r²SCAN, unlike the real metal; the moments lower that metal by about 40 meV per Y atom), fcc Pd (ferromagnetic in r²SCAN, unlike the real metal; the moments lower that metal by about 10 meV per Pd atom) and diamond Ge.", "Our list of phases has no other structure of this formula, so none was compared."], "structure": {"cell": {"a": 7.319, "c": 3.872}, "sites": [["Y", "1a", 0, 0, 0], ["Pd", "3j", 0.5353, 0.4647, 0], ["Pd", "3k", 0.1984, 0.8016, 0.5], ["Ge", "1c", "1/3", "2/3", 0], ["Ge", "3k", 0.8109, 0.1891, 0.5]], "relaxed_in": "r²SCAN", "before_relaxation": {"source": "a calculated one from the Alexandria database", "space_group": "P-6m2", "cell": {"a": 7.374, "c": 3.907}, "sites": [["Y", "1a", 0, 0, 0], ["Pd", "3j", 0.5355, 0.4645, 0], ["Pd", "3k", 0.1985, 0.8015, 0.5], ["Ge", "1c", "1/3", "2/3", 0], ["Ge", "3k", 0.81, 0.19, 0.5]]}}, "values": {"formation_energy_eV_per_atom": -0.67, "energy_above_hull_meV_per_atom": 0, "cohesive_energy_eV_per_atom": 4.69, "band_gap_eV": 0.0, "states_at_fermi_level_per_eV_per_atom": 0.38, "unenhanced_sommerfeld_coefficient_mJ_per_K2_per_mol_of_atoms": 0.9, "density_g_per_cm3": 9.41, "volume_Å3_per_atom": 16.33, "magnetic_order": "none", "dimensions_of_bonding": 3, "is_polar": false, "nearest_neighbours_Å": {"Pd–Ge": 2.46, "Y–Ge": 3.08}, "neighbours": {"Y": "6 Ge at 3.08 Å and 6 Pd at 3.17 Å", "Pd1": "5 Ge (1 at 2.56 and 4 at 2.61 Å) and 6 Pd (2 at 2.89 and 4 at 2.97 Å)", "Pd2": "4 Ge (2 at 2.46 and 2 at 2.58 Å), 6 Pd (2 at 2.96 and 4 at 2.97 Å) and 2 Y at 3.17 Å", "Ge1": "9 Pd (3 at 2.56 and 6 at 2.58 Å) [tricapped trigonal prism]", "Ge2": "6 Pd (2 at 2.46 and 4 at 2.61 Å) and 2 Y at 3.08 Å"}, "shortest_distances_of_other_pairs_Å": {"Ge–Ge": 3.17, "Y–Y": 3.87}, "lowest_mixture_of_other_formulas": [{"formula": "YPd5Ge3", "space_group": "Pnma", "share_of_atoms": 0.818, "formation_energy_eV_per_atom": -0.719, "structure_is_by_analogy": true}, {"formula": "PdGe", "space_group": "Pnma", "share_of_atoms": 0.182, "formation_energy_eV_per_atom": -0.418, "structure_is_from": "the Materials Project"}], "energy_above_that_mixture_meV_per_atom": -6}, "notes_on_the_results": {"notes": ["The relaxed crystal is itself among the listed phases, one from Alexandria.", "No lower state came from starting with parallel spins."]}, "run_times": {"relaxation_and_ground_state": ["The learned potential PET-MAD, first guess at the structure, which DFT may not use (11 atoms): 11 s on 4 vCPUs (AMD EPYC).", "r²SCAN single point, 5 runs (11 atoms): from 14 s (225 k-points, light settings) to 32 s (637 k-points) on 4 vCPUs (AMD EPYC), summing to 1.9 min.", "r²SCAN relaxation (11 atoms, 250 k-points, 5 steps): 12 s on 16 vCPUs (AMD EPYC).", "r²SCAN single point with band energies (11 atoms, 270 k-points, bands at 128 k-points): 20 s on 16 vCPUs (AMD EPYC).", "Together these used 17 vCPU-minutes."]}}